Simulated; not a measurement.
{"formula": "Cd2SnSiP4", "space_group": "I-4", "property": "second-order optical susceptibility", "method": {"name": "r²SCAN perturbation theory to third order, for the electrons at low frequency with the ions held", "program": "The DFT code, with our own scripts for the figures over directions", "known_error": "In our tests on 17 crystals with gaps over 1.5 eV in r²SCAN, a main entry was typically 15% from the one measured with infrared light and at worst 3 times it, in NaNO₂, and small entries were far rougher."}, "notes": ["The response has local fields but no excitons, and keeps r²SCAN's own gap, which is about 1.6 eV on its k-mesh, though a mesh can miss the band edges.", "d is half of χ⁽²⁾, in Voigt's notation with x, y and z along a, b and c. Symmetry, and Kleinman's at low frequency, gives the entries that aren't listed, and all change sign in the inverted crystal.", "A powder's d is Kurtz and Perry's root mean square over orientations, which ignores phase matching. The largest d is a size, without its sign.", "The values leave out spin–orbit coupling.", "The remaining notes are on the crystal's structure and ground state.", "The gap in r²SCAN is typically 20 to 30% too narrow, by our tests."], "values": {"powder_d_pm_per_V": 82.0, "largest_d_with_pump_and_harmonic_polarised_alike_pm_per_V": 112, "light_polarised_for_that_d": "at θ = 55° from z and φ = −38° from x", "d_pm_per_V": {"d14": 94.0, "d31": -23.8}, "refractive_indices_for_light_polarised": {"across c": 3.175, "along c": 3.18}, "miller_ratio_pm_per_V": 0.109}, "structure": {"cell": {"a": 5.81, "c": 11.054}, "sites": [["Cd", "2a", 0, 0, 0], ["Cd", "2c", 0, 0.5, 0.25], ["Sn", "2b", 0, 0, 0.5], ["Si", "2d", 0, 0.5, 0.75], ["P", "8g", 0.2231, 0.2709, 0.6338]], "relaxed_in": "r²SCAN", "starting_structure": "a calculated one, made by putting other elements into a structure from the Materials Project or the Crystallography Open Database and relaxing it with the learned potential PET-OMat"}, "ground_state": {"method": "r²SCAN", "program": "dft", "energy_above_hull_meV_per_atom": 4, "magnetic_order": "none"}, "notes_on_the_results": {"notes": ["Miller's ratio is the powder's d over the cube of the mean linear susceptibility. The run bounds its own numerical error at 0.07 pm/V in an entry of d."]}, "run_times": {"this_property": ["r²SCAN DFPT Raman tensors and χ⁽²⁾ with their ground state (8 atoms, 4×4×4 k-mesh, 7×7×7 k-mesh for the density and further k-points of its own for the field's response): 5.6 min on 16 vCPUs (AMD EPYC)."]}}